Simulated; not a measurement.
{"formula": "La3In", "space_group": "P6_3/mmc", "property": "relaxed structure and formation energy", "method": {"name": "r²SCAN", "program": "dft", "known_error": "On alloys and other crystals with few anions or none in our tests, it missed measured formation enthalpies by 0.05 eV per atom and volumes by 1.5% on average. Its competing phases and elements may have used any of our builds. Put on one zero, their energies agreed within 0.13 meV per atom in nine of ten, but about one magnetic run in fifty ended in another state."}, "notes": ["A learned potential took the relaxation's first steps, and DFT finished it. No distortion of lower symmetry was looked for, except any that an order of spins or orbitals brings, so the crystal may be unstable against one.", "The hull is built from a list of measured and predicted phases of these elements, in the same method. Most of those were relaxed by a learned potential and then loosely by DFT, which in a few left the potential's cell as it was.", "The states at the Fermi level are averaged over about 0.1 eV.", "The formation energy is relative to double hcp La and tetragonal In."], "caution": "Some of these results are doubtful; see the notes after them.", "structure": {"cell": {"a": 7.325, "c": 5.676}, "sites": [["La", "6h", 0.8204, 0.6408, 0.25], ["In", "2c", "1/3", "2/3", 0.25]], "relaxed_in": "r²SCAN", "before_relaxation": {"source": "a guess, made by putting other elements into another crystal's structure, and relaxing or resizing it with learned potentials", "space_group": "P6_3/mmc", "cell": {"a": 7.255, "c": 5.708}, "sites": [["La", "6h", 0.82, 0.64, 0.25], ["In", "2c", "1/3", "2/3", 0.25]]}}, "values": {"formation_energy_eV_per_atom": -0.392, "energy_above_hull_meV_per_atom": 0, "cohesive_energy_eV_per_atom": 3.94, "band_gap_eV": 0.0, "states_at_fermi_level_per_eV_per_atom": 1.1, "unenhanced_sommerfeld_coefficient_mJ_per_K2_per_mol_of_atoms": 2.6, "density_g_per_cm3": 6.69, "volume_Å3_per_atom": 32.96, "magnetic_order": "ferromagnetic", "kind_of_order_is_decided_in_this_method": false, "net_moment_μB_per_formula_unit": 0.7, "dimensions_of_bonding": 3, "is_polar": false, "nearest_neighbours_Å": {"La–La": 3.38, "La–In": 3.44}, "neighbours": {"La": "8 La (2 at 3.38, 4 at 3.64 and 2 at 3.95 Å) and 4 In (2 at 3.44 and 2 at 3.67 Å) [anticuboctahedron]", "In": "12 La (6 at 3.44 and 6 at 3.67 Å) [anticuboctahedron]"}, "lowest_mixture_of_other_formulas": [{"formula": "La7In3", "space_group": "Immm", "share_of_atoms": 0.833, "formation_energy_eV_per_atom": -0.444, "structure_is_from": "Alexandria"}, {"formula": "La", "share_of_atoms": 0.167}], "energy_above_that_mixture_meV_per_atom": -21}, "measured": ["Measured on La3In (Pm-3m): band gap 0 eV (a metal, no gap).", "Measured on La3In (Pm-3m): volume 32.88 Å³/atom (diffraction)."], "notes_on_the_results": {"notes": ["Another structure of this formula, a measured one (COD 1538828) in space group Pm-3m, lies 6 meV per atom above the crystal.", "The relaxed crystal is itself among the listed phases, one built by analogy with a form of Pr₃In.", "The magnetic order is undecided, since the lowest states are too close to rank with confidence. DFT often gives a metal weak moments that the real one lacks, so this one's may not be real."]}, "run_times": {"relaxation_and_ground_state": ["The learned potential PET-MAD, first guess at the structure, which DFT may not use (8 atoms): 13 s on 4 vCPUs (AMD EPYC).", "r²SCAN single point, 12 runs (8 atoms): from 9 s (150 k-points, light settings) to 78 s (150 k-points, spin-polarised, light settings) on 4 vCPUs (AMD EPYC), summing to 7.1 min.", "r²SCAN single point, 3 runs (spin-polarised, light settings): from 12 s (16 atoms, 75 k-points) to 38 s (8 atoms, 150 k-points) on 16 vCPUs (AMD EPYC), summing to 77 s.", "r²SCAN relaxation, 2 runs (8 atoms): 9 s (441 k-points, 4 steps) and 16 s (175 k-points, spin-polarised, 5 steps) on 16 vCPUs (AMD EPYC).", "r²SCAN single point with band energies (8 atoms, 441 k-points, bands at 96 k-points, spin-polarised): 25 s on 16 vCPUs (AMD EPYC).", "Together these used 63 vCPU-minutes."]}}